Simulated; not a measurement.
{"formula": "BaB4S7", "space_group": "Pmn2_1", "property": "large polarons", "method": {"name": "r²SCAN, by Fröhlich's model and Feynman's solution of it, from the band masses, the Born charges and the vibrations at Γ", "program": "dft", "known_error": "In our tests on six simple semiconductors and halides, the electrons' coupling lay within 20% of the value that follows from measurements in five (listed by Devreese, arXiv:cond-mat/0004497) and was half of it in CuCl (whose measured phonon we took from memory), and holes, edges of d or f bands and compounds of Pb, Bi or Po weren't tested."}, "notes": ["Masses are in electron masses, at the polar phonons' energy from each band edge, and α is the Fröhlich coupling. The model leaves out short-range forces, which can trap a carrier whatever its α.", "The remaining notes are on the crystal's structure and ground state.", "The gap in r²SCAN is typically 20 to 30% too narrow, by our tests."], "structure": {"cell": {"a": 13.388, "b": 5.581, "c": 5.38}, "sites": [["Ba", "2a", 0, 0.1987, 0], ["B", "4b", 0.1243, 0.6715, 0.4076], ["B", "4b", 0.248, 0.1761, 0.4302], ["S", "2a", 0, 0.8093, 0.5247], ["S", "4b", 0.1284, 0.7126, 0.0527], ["S", "4b", 0.1283, 0.3415, 0.5037], ["S", "4b", 0.2371, 0.8459, 0.5536]], "relaxed_in": "r²SCAN", "starting_structure": "a calculated one from the Alexandria database"}, "values": {"electron_frohlich_coupling": 1.45, "electron_polaron_binding_meV": 42, "electron_polaron_mass_m_e": 0.92, "hole_frohlich_coupling": 1.44, "hole_polaron_binding_meV": 42, "hole_polaron_mass_m_e": null, "mean_longitudinal_polar_phonon_meV": 29}, "ground_state": {"method": "r²SCAN", "program": "dft", "energy_above_hull_meV_per_atom": 15, "magnetic_order": "none"}, "notes_on_the_results": {"notes": ["ε∞ is 5.94 and ε₀ is 9.55, and 1/ε∞ − 1/ε₀, as a mean over directions, is 0.0637. The longitudinal polar modes that screen most lie between 13 and 87 meV. One mean stands for them only roughly.", "Electrons, at Γ: the conductivity mass is 0.64, and α uses ⟨√m⟩² = 0.90. Summed over the polar modes, α is 1.45, and with a mean phonon of 29 meV the length √(ħ/2mω) is 12.2 Å. The polaron is bound by 42.3 meV, and its mass is 0.92. With the band's anisotropy, the coupling adds to the polaron's mass, to first order, as α = 1.95 would in a round band. By direction and band, the masses run from about 0.33 to 5.5 or more, so one mass stands for them only roughly.", "Holes, at Γ: the conductivity mass is 0.68, and α uses ⟨√m⟩² = 0.89. Summed over the polar modes, α is 1.44, and with a mean phonon of 29 meV the length √(ħ/2mω) is 12.2 Å. The polaron is bound by 42.3 meV, and its mass is 0.99. With the band's anisotropy, the coupling adds to the polaron's mass, to first order, as α = 2.04 would in a round band. By direction and band, the masses run from about 0.25 to 2.2 or more, so one mass stands for them only roughly. By another interpolation of the bands, summed over the whole zone with any other valleys, the conductivity mass is about 0.75 instead, so the polaron's mass counts as no value.", "Each band within 0.12 eV of an edge is calculated out to 0.4 Å⁻¹ from it, and interpolated smoothly between the calculated directions. The conductivity mass is from the carriers' mean squared speed in those bands, by Boltzmann's weights. Their kT is set to two fifths of the phonons' energy, so that a parabolic band's current would be carried at that energy.", "For the coupling and the range of masses, a band is taken as a parabola in each direction, which understates α and the polaron's mass where it flattens further out. Where it doesn't reach the phonons' energy, the parabola is fitted where it comes nearest to that, and is rough. In the coupling, a split-off band counts by its Boltzmann factor at 300 K, or is left out if it's over 0.04 eV away and flat in some direction. A polaron's mass is the conductivity mass times the factor that Feynman's whole solution gives for the ellipsoid that best fits its band."]}, "run_times": {"this_property": ["r²SCAN DFPT Γ-point phonons, permittivity and Born charges with their ground state (24 atoms, 24 k-points, further k-points of its own for the field's response): 55 s on 16 vCPUs (AMD EPYC).", "r²SCAN single point with band energies, 4 runs (24 atoms, 24 k-points): from 8 s (bands at 34 k-points) to 21 s (bands at 56 k-points) on 16 vCPUs (AMD EPYC), summing to 49 s.", "r²SCAN single point with band energies (24 atoms, 24 k-points, bands at 1 k-point): 14 s on 4 vCPUs (Intel Xeon).", "Together these used 29 vCPU-minutes."]}}